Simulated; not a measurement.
{"formula": "Cs2MgFe(CN)6", "space_group": "Fm-3m", "property": "Bader charges", "method": {"name": "r²SCAN, with Bader's analysis of the density", "program": "our DFT code", "known_error": "In our tests on over 100 crystals, our DFT code's and VASP's mean charges of an element differed by 0.01 e in the median, and by about 0.3 e at most, in perchlorates, where our DFT code's match a calculation with all the electrons."}, "notes": ["A Bader charge is not an oxidation state: in a salt it's usually smaller, and in an alloy it also counts how the atoms share the space.", "Our own script averages the atoms' charges, and gives any maximum of the density on a bond between two like atoms of a non-metal or metalloid to those atoms.", "The remaining notes are on the crystal's structure and ground state.", "The gap in r²SCAN is typically 20 to 30% too narrow, by our tests."], "structure": {"cell": {"a": 10.385}, "sites": [["Cs", "8c", 0.25, 0.25, 0.25], ["Mg", "4a", 0, 0, 0], ["Fe", "4b", 0.5, 0.5, 0.5], ["C", "24e", 0.3192, 0, 0], ["N", "24e", 0.2068, 0, 0]], "relaxed_in": "r²SCAN", "starting_structure": "a calculated one from the Materials Project"}, "values": {"mean_charges_e": {"Cs": 0.92, "Mg": 1.77, "Fe": 1.04, "C": 0.82, "N": -1.59}, "mean_basin_volumes_Å3": {"Cs": 39.5, "Mg": 4.8, "Fe": 7.8, "C": 10.2, "N": 21.0}}, "ground_state": {"method": "r²SCAN", "program": "our DFT code", "energy_above_hull_meV_per_atom": 0, "magnetic_order": "none"}, "run_times": {"this_property": ["Our DFT code, r²SCAN single point with Bader charges (16 atoms, 5×5×5 k-mesh): 23 s on 4 vCPUs (AMD EPYC)."]}}